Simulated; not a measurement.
{"formula": "LaAgAuAl2", "space_group": "I-4m2", "property": "optical response and colour of a metal", "method": {"name": "r²SCAN", "program": "dft", "known_error": "In our tests on 21 metals, its reflectance near 633 nm missed the measured one by 4 percentage points in the median, but by 19 to 28 in copper, TiN and AuAl₂, and in an earlier test by 38 in VN."}, "notes": ["The spectrum is that of independent particles, without local fields or spin–orbit coupling. The free electrons' damping isn't calculated, but taken as 0.1 eV. The transitions between bands are smeared by 0.1 eV, and their lifetimes, which would smooth peaks and dips, are left out.", "A reflectance is a flat surface's at normal incidence, and the colour is that of its mirror reflection in daylight. They and ε are means over polarisations. The film is free-standing and has that mean ε, and the sunlight is AM1.5G. The sphere is far smaller than the wavelength, and a value for a range is a mean over photon energy. The dip is the lowest clear local minimum from 390 to 750 nm, and its place is only rough.", "r²SCAN puts the filled d bands of Ag and Au too high, so any transitions from them begin too low, in a true metal by some tenths of an eV. r²SCAN misplaces the f levels of La, so the transitions from or to them are unreliable.", "The lowest plasmon is taken as the first energy at which ε₁ rises through zero with an ε₂ under 2, or under 5 if that zero is sharp. The strongest peak of energy loss can lie far higher. Over 8 eV ε₁ often grazes zero, so the plasmon can be many eV wide, and another zero could have counted. Its energy hasn't been tested against measurement."], "values": {"unscreened_plasma_energy_of_free_electrons_eV": 5.29, "least_unscreened_plasma_energy_over_polarisations_eV": 5.07, "polarisation_of_plasmon_and_onset": "along c", "lowest_plasmon_eV": 11.87, "interband_onset_eV": null, "reflectance_percent": {"450 nm": 51, "550 nm": 51, "633 nm": 55, "650 nm": 57}, "permittivity_at_633_nm": {"ε1": -3.2, "ε2": 12}, "dip_in_reflectance": {"wavelength_nm": 390, "reflectance_percent": 27}, "interband_ε2": {"0.5 eV": 52, "0.75 eV": 37, "1 eV": 25, "1.25 eV": 18, "1.5 eV": 15, "2 eV": 12, "3 eV": 5.4, "5 eV": 8.4}, "plasmonic_quality_−ε1/ε2_at_633_nm": 0.26, "colour_CIELAB": {"L*": 77, "a*": 1, "b*": 2, "C*": 2}, "sunlight_absorbed_by_an_opaque_piece_percent": 37, "daylight_through_a_10_nm_film_percent": 34, "width_of_hyperbolic_range_eV": 0.0, "absorption_of_a_small_sphere_in_water_um2_per_um3": {"400 to 700 nm": 28, "700 to 1350 nm": 5.9}, "mean_interband_ε2_from_800_to_2500_nm": 27}, "structure": {"cell": {"a": 4.518, "c": 10.412}, "sites": [["La", "2a", 0, 0, 0], ["Ag", "2c", 0, 0.5, 0.25], ["Au", "2d", 0, 0.5, 0.75], ["Al", "4e", 0, 0, 0.3753]], "relaxed_in": "r²SCAN", "starting_structure": "a calculated one from the Alexandria database"}, "ground_state": {"method": "r²SCAN", "program": "dft", "energy_above_hull_meV_per_atom": 69, "magnetic_order": "none"}, "notes_on_the_results": {"notes": ["The free electrons' plasma energy is 5.29 eV (5.1 across c and 5.7 along c). The plasmon is given for light polarised along c, where the crystal conducts best. That polarisation's ε₁ first rises through zero at 3.05 eV, but with an ε₂ of 5.2 that is too damped to count as a plasmon. The lowest zero that is sharp, or has little loss, is the plasmon at 11.87 eV.", "Up to 8 eV, the mean ε₂ of the transitions between bands has a local peak of 10 at 4.0 eV. For light polarised along c, the ε₂ of the transitions between bands is already over 1 at 0.3 eV, the lowest energy that is looked at, so no onset is given. A clear window, in which it stays under 1 just above the plasmon, is looked for only where the plasmon lies under 5 eV.", "At 633 nm, depending on the polarisation, it reflects 52% across c and 61% along c, a contrast of 9 points.", "Between 0.5 and 5 eV, a small sphere of it in water absorbs with its most prominent peak at 2.96 eV, where its cross-section for each volume is 49 μm² per μm³ and ε is −2.0 + 5.8i for the polarisation that absorbs most. The sphere's plasmon needs ε₁ near −3.5 and a small ε₂.", "From 4.04 eV to 5.33 eV, ε₁ is negative for one polarisation and positive for another. But to count as hyperbolic it has to be larger in size than ε₂ in both, and no such range is 0.05 eV wide. Within that stretch it comes nearest at 4.86 eV, where ε is −2.1 + 9.2i across c and 1.6 + 7.3i along c."]}, "run_times": {"this_property": ["r²SCAN single point with independent-particle optics (5 atoms, 600 k-points, 72 bands, k·p interpolation between the k-points): 62 s on 4 vCPUs (AMD EPYC)."]}}